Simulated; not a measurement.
{"reaction": "[Ce(H₂PO₄)₂(H₂O)₆]⁺ + H₂PO₄⁻ ⇌ [Ce(H₂PO₄)₃(H₂O)₆]", "what": "Binding of H₂PO₄⁻, to give Ce(III) with 3 × phosphate, at a net charge of 0", "ligand": {"name": "phosphate", "as_a_neutral_molecule": "H₃PO₄", "SMILES_without_its_movable_protons,_and_with_its_donors_numbered": "[O-:1]P([O-:2])([O-:3])=[O:4]"}, "about": "An equilibrium in water at 25 °C and infinite dilution, of the sort that decides what wet etches, cleans and polishes dissolve and keep in solution. A complex here has one central atom, and is given in its lowest form found, with whatever number of bound waters that has. Ions and ligands are crossed to fill series, so many of these species would really precipitate, polymerise or react further, or form too slowly to be seen, and none of that is considered.", "series": ["Binding of H₂PO₄⁻, to give M(III) with 3 × phosphate, at a net charge of 0", "Binding of L, with a charge of −1, to give Ce(III) with 3 × L, at a net charge of 0", "Binding of H₂PO₄⁻, to give Ce(III) with n × phosphate, at a net charge of +3 − n"], "method": {"solvent": "There are two models of the water, both inside a continuum. The fuller one gives each solute 12 explicit outer waters, beyond any that are bound to its centre. The other has no outer waters. The continuum has no hydrogen bonds, and hydrates small or highly charged ions too weakly, so without outer waters a reaction that neutralises charge is often too favourable by many powers of ten.", "structures": "The learned potential OrbMol-v2, with a cheap continuum and corrections from DFT, searched the number of bound waters, the donors, the protons' places, the shape and the conformation. The lowest forms were then relaxed in B3LYP-D4 by PySCF, in C-PCM water with SMD's radii, with def2-SVP on H to F, def2-TZVP on heavier atoms (less the main groups' f functions), and diffuse functions on N, chalcogens and halogens. They were ranked by their free energy in ωB97M-V, the main method, less 8 kJ/mol for each bound water, which is our estimate of its gain from outer waters. The lowest was given outer waters, as were any close second and any likely form with one or two more bound waters, which may last only among outer ones. The lowest of those was then taken, by that method and the potential's vibrations, or by DFT's own where those were in doubt. It's used in every method. The model with no outer waters uses the form from which that cluster was begun, which needn't be its own lowest. Except under its clusters, a species is described below as it is with no outer waters.", "outer_waters": "The learned potential searched about 250 arrangements of the outer waters on that form, and B3LYP-D4 relaxed the whole of the likeliest cluster in which the solute keeps its protons and ligands. Its vibrations are from one-sided differences of DFT's forces, less the potential's estimate of their anharmonic error. A solute X has the chemical potential of X(H₂O)₁₂, less that of (H₂O)₁₂ at a twelfth of the liquid's concentration. One minimum so stands for the liquid's many arrangements. Bound waters may come off as it relaxes, which leaves more than 12 outer ones, and those further ones are subtracted at water's own chemical potential. The solute's conformation isn't searched again among the waters, so it may keep an inner hydrogen bond that they would really open. A free ligand, or an ion with only water's ligands, usually has the mean of two or three independent searches. Any CCSD(T) value with outer waters is ωB97M-V's, plus what CCSD(T) changes in the reaction without them, in which each proton is for this counted as H₃O⁺ less H₂O. There is none if a species has another form among the waters.", "free_energies": "All methods share the terms for nuclear motion: a rigid rotor with B3LYP-D4's unscaled harmonic vibrations, from differences of its forces, with Grimme's free-rotor entropy for modes under about 100 cm⁻¹. Small imaginary wavenumbers, which waters' nearly free turns often give, count as real. The terms include the spin's multiplicity and the symmetry number, which for a complex and its clusters is that of its donors on the nearest ideal polyhedron, halved if it's chiral and its ligand isn't. A linear complex has the whole molecule's, if that is larger. Other forms, conformers and orbital degeneracy aren't counted. Solutes are at 1 mol/L, and water is the pure liquid.", "stand_ins": "So it searched again, with a closed-shell element standing in for the centre, for the forms and outer waters of [Ce(H₂PO₄)₂(H₂O)₆]⁺, and for the forms and outer waters of [Ce(H₂PO₄)₃(H₂O)₆]. DFT relaxed both results with the real element, and the second was taken if it was clearly lower or a new form.", "energies": "Final energies are single points by PySCF, in the def2-TZVPD basis with density fitting, in SMD's continuum of water at 25 °C, with SMD18's radii for Br and I and at least 2 Å for each metal. Elements past Kr have def2's scalar-relativistic core potentials, and there is no other relativity, no spin–orbit coupling and no counterpoise correction. The second continuum is C-PCM, with 1.2 times the van der Waals radii (1.32 Å for H, and at least 2.4 Å for metals) and no surface tensions. The values in a vacuum are on the same structures. There most ions with two or more negative charges don't bind their last electrons, which only the basis holds in. Ce has def2-TZVP, with no diffuse functions. Open shells are unrestricted. Several fillings of the centre's open shell were tried where its levels lie close. ", "water": "With outer waters, a water molecule's chemical potential is the step from (H₂O)₁₂ to (H₂O)₁₃, by the means of about 16 searches of each. Without them, it's that of one molecule in the continuum, at 55.34 mol/L.", "properties": "Charges, spins and Wiberg's bond orders are of ωB97M-V's orbitals in SMD, in intrinsic atomic orbitals that are built on the free atoms' Hartree–Fock orbitals. The frontier levels are that calculation's too, where the lowest empty one is often a diffuse state, and the dipole is about the centre of mass.", "tests": "Of 464 species that were searched again with twice the starts, 13 came out over 14 kJ/mol lower with outer waters, which is 2.5 powers of ten in a constant, and 13 as much higher. The largest fall was 25 kJ/mol. Of 925 searches of outer waters on ions that had several, 1 ended over 25 kJ/mol above their middle one, or the lower of two. Such a stray is left out, but wouldn't be noticed in a complex with a ligand, which nearly always has only one. In 189 reactions with no outer waters, ωB97M-V/def2-QZVPPD was 2.9 kJ/mol from the main method on average (4.2% of their free energies' mean size). In 189 reactions with no outer waters, ωB97M-V by Psi4 was 0.9 kJ/mol from the main method on average (1.3% of their free energies' mean size).", "runs": "The runs below include those on rival forms, whose warnings needn't apply to the forms that are used."}, "no_value_with_outer_waters": "Its largest cluster's integrals wouldn't fit in the memory of the machines that were used.", "results": [{"model": "with no outer waters", "equation": "[Ce(H₂PO₄)₂(H₂O)₆]⁺ + H₂PO₄⁻ ⇌ [Ce(H₂PO₄)₃(H₂O)₆]", "known_error": "Against 553 binding constants that were measured, or follow from measured constants, ωB97M-V's values with no outer waters were 9.3 powers of ten off on average (185% of their mean size), with a mean error of +9.3. The other methods' average misses were: PBE0-D3(BJ) 10.0, r²SCAN-D4 10.1, LC-ωPBE-D3(BJ) 10.4, CCSD(T) 9.1 (on 188). Between like-charged cases that differ only in the ion or the ligand, the 2741 changes were off by 121% of their measured mean size, and 93% of the 1754 of a power of ten or more had the right sign. Within one oxidation state, the 2708 changes were off by 120% of their measured mean size, and 93% of the 1736 of a power of ten or more had the right sign. The check of ωB97M-V, whose marks were 2 powers of ten, 50% and 85%, was missed. For the 270 with a ligand that we class, like this one, as binding by one donor, the mean error was +6.9, with a standard deviation of 5.1. For the 47 with this case's charges, the mean error was +7.4, with a standard deviation of 4.2. For the 12 with this ion, the mean error was +8.8, with a standard deviation of 4.4. For the 30 with this ligand, the mean error was +6.5, with a standard deviation of 3.8.", "log₁₀ K of binding": {"ωB97M-V": 3.9, "PBE0-D3(BJ)": 4.1, "r²SCAN-D4": 4.9, "LC-ωPBE-D3(BJ)": 3.5}, "agreement": "The 4 methods agree in sign, and span 1.4, or 36% of ωB97M-V's value. They share the structures and the model of the water, whose errors aren't in that spread.", "in_another_continuum": {"ωB97M-V in C-PCM": 7.3}}], "free_energy's_parts_kJ_per_mol": {"ωB97M-V energy in a vacuum": -459.6, "ωB97M-V SMD solvation": 371.2, "B3LYP-D4 nuclear motion, with spin and symmetry": 65.8, "total with no outer waters": -22.5}, "species": [{"species": "[Ce(H₂PO₄)₂(H₂O)₆]⁺", "spin": "doublet", "spins_tried": ["doublet"], "ωB97M-V_⟨S²⟩": 0.75, "coordination_number": 8, "shape": "square antiprismatic", "bonds_to_the_centre": [{"donor": "phosphoryl O of H₂PO₄", "B3LYP-D4_lengths_Å": [2.416, 2.445], "ωB97M-V_bond_orders": [0.48, 0.44]}, {"donor": "H₂O", "B3LYP-D4_lengths_Å": [2.581, 2.59, 2.605, 2.612, 2.612, 2.616], "ωB97M-V_bond_orders": [0.3, 0.3, 0.28, 0.28, 0.29, 0.28]}], "ωB97M-V_charges_e": {"Ce": 1.47, "H₂PO₄, on average": -0.65, "H₂O, on average": 0.14}, "ωB97M-V_spin_on_the_centre": 1.01, "the_ligands'_movable_protons_are_on": {"phosphoryl O": 4}, "most_positive_proton": {"on": "O", "ωB97M-V_charge_e": 0.437, "B3LYP-D4_bond_length_Å": 0.973}, "ωB97M-V_levels_eV": {"highest filled": -8.875, "lowest empty": 0.313}, "ωB97M-V_dipole_D": 24.26, "ωB97M-V_SMD_solvation_energy_kJ_per_mol": -504.4, "B3LYP-D4_zero_point_energy_kJ_per_mol": 577.3, "symmetry_number": 1, "searched": {"relaxations by the learned potential": 1568, "constitutions ranked by DFT": 176, "forms that DFT began to relax": 31}, "other_forms": [{"form": "[Ce(H₂PO₄)₂(H₂O)₇]⁺", "spin": "doublet", "shape": "tricapped trigonal prismatic", "donors": {"phosphoryl O of H₂PO₄": 2, "H₂O": 7}, "the_ligands'_movable_protons_are_on": {"phosphoryl O": 4}, "free_energy_above_it_with_no_outer_waters_kJ_per_mol": {"ωB97M-V": 6.1, "PBE0-D3(BJ)": 9.4, "r²SCAN-D4": 2.3, "LC-ωPBE-D3(BJ)": 11.7}}, {"form": "[Ce(H₂PO₄)₂(H₂O)₅]⁺", "spin": "doublet", "shape": "capped trigonal prismatic", "donors": {"phosphoryl O of H₂PO₄": 2, "H₂O": 5}, "the_ligands'_movable_protons_are_on": {"phosphoryl O": 4}, "free_energy_above_it_with_no_outer_waters_kJ_per_mol": {"ωB97M-V": 12.0, "PBE0-D3(BJ)": 4.5, "r²SCAN-D4": 10.6, "LC-ωPBE-D3(BJ)": 6.0}}, {"form": "[Ce(H₂PO₄)₂(H₂O)₅]⁺", "spin": "doublet", "shape": "pentagonal bipyramidal", "donors": {"phosphoryl O of H₂PO₄": 2, "H₂O": 5}, "the_ligands'_movable_protons_are_on": {"phosphoryl O": 4}, "free_energy_above_it_with_no_outer_waters_kJ_per_mol": {"ωB97M-V": 20.0, "PBE0-D3(BJ)": 13.3, "r²SCAN-D4": 17.0, "LC-ωPBE-D3(BJ)": 14.9}}], "forms_compared_with_outer_waters": {"about": "Each is from its own search, and as DFT left it. Their free energies are by ωB97M-V and the learned potential's vibrations, and are unsure by about 10 kJ/mol. ", "forms": [{"form": "[Ce(H₂PO₄)₂(H₂O)₆]⁺", "spin": "doublet", "shape": "square antiprismatic", "donors": {"phosphoryl O of H₂PO₄": 2, "H₂O": 6}, "the_ligands'_movable_protons_are_on": {"phosphoryl O": 4}, "free_energy_kJ_per_mol": 0}, {"form": "[Ce(H₂PO₄)₂(H₂O)₇]⁺", "spin": "doublet", "shape": "capped square antiprismatic", "donors": {"phosphoryl O of H₂PO₄": 2, "H₂O": 7}, "the_ligands'_movable_protons_are_on": {"phosphoryl O": 4}, "free_energy_kJ_per_mol": 4}]}, "its_clusters_with_outer_waters": [{"hydrogen_bonds_given_to_the_outer_waters": 11, "hydrogen_bonds_taken_from_them": 9, "ωB97M-V_charge_on_them_e": 0.28, "B3LYP-D4_bonds_to_the_centre_Å": {"phosphoryl O of H₂PO₄": [2.411, 2.458], "H₂O": [2.539, 2.598, 2.613, 2.641, 2.647, 2.657]}, "ωB97M-V_chemical_potential_less_that_with_no_outer_waters_kJ_per_mol": -44.0}]}, {"species": "H₂PO₄⁻", "spin": "singlet", "the_ligands'_movable_protons_are_on": {"phosphoryl O": 2}, "most_positive_proton": {"on": "O", "ωB97M-V_charge_e": 0.425, "B3LYP-D4_bond_length_Å": 0.972}, "ωB97M-V_most_negative_donor's_charge_e": -1.15, "ωB97M-V_levels_eV": {"highest filled": -10.237, "lowest empty": 0.925}, "ωB97M-V_dipole_D": 7.3, "ωB97M-V_SMD_solvation_energy_kJ_per_mol": -314.3, "B3LYP-D4_zero_point_energy_kJ_per_mol": 95.9, "symmetry_number": 1, "searched": {"relaxations by the learned potential": 176, "constitutions ranked by DFT": 1, "forms that DFT began to relax": 2}, "its_clusters_with_outer_waters": [{"hydrogen_bonds_given_to_the_outer_waters": 2, "hydrogen_bonds_taken_from_them": 7, "ωB97M-V_charge_on_them_e": -0.21, "ωB97M-V_chemical_potential_less_that_with_no_outer_waters_kJ_per_mol": -25.5}, {"hydrogen_bonds_given_to_the_outer_waters": 2, "hydrogen_bonds_taken_from_them": 8, "ωB97M-V_charge_on_them_e": -0.24, "ωB97M-V_chemical_potential_less_that_with_no_outer_waters_kJ_per_mol": -30.9}, {"hydrogen_bonds_given_to_the_outer_waters": 2, "hydrogen_bonds_taken_from_them": 6, "ωB97M-V_charge_on_them_e": -0.21, "ωB97M-V_chemical_potential_less_that_with_no_outer_waters_kJ_per_mol": -27.9}]}, {"species": "[Ce(H₂PO₄)₃(H₂O)₆]", "spin": "doublet", "spins_tried": ["doublet"], "ωB97M-V_⟨S²⟩": 0.75, "coordination_number": 9, "shape": "tricapped trigonal prismatic", "bonds_to_the_centre": [{"donor": "phosphoryl O of H₂PO₄", "B3LYP-D4_lengths_Å": [2.454, 2.458, 2.501], "ωB97M-V_bond_orders": [0.43, 0.43, 0.38]}, {"donor": "H₂O", "B3LYP-D4_lengths_Å": [2.621, 2.621, 2.625, 2.684, 2.756, 2.757], "ωB97M-V_bond_orders": [0.27, 0.28, 0.28, 0.24, 0.21, 0.22]}], "ωB97M-V_charges_e": {"Ce": 1.4, "H₂PO₄, on average": -0.75, "H₂O, on average": 0.14}, "ωB97M-V_spin_on_the_centre": 1.01, "the_ligands'_movable_protons_are_on": {"phosphoryl O": 6}, "most_positive_proton": {"on": "O", "ωB97M-V_charge_e": 0.436, "B3LYP-D4_bond_length_Å": 0.973}, "ωB97M-V_levels_eV": {"highest filled": -8.85, "lowest empty": 0.345}, "ωB97M-V_dipole_D": 28.34, "ωB97M-V_SMD_solvation_energy_kJ_per_mol": -447.5, "B3LYP-D4_zero_point_energy_kJ_per_mol": 685.3, "symmetry_number": 0.5, "searched": {"relaxations by the learned potential": 396, "constitutions ranked by DFT": 40, "forms that DFT began to relax": 16}, "other_forms": [{"form": "[Ce(H₂PO₄)₃(H₂O)₅]", "spin": "doublet", "shape": "square antiprismatic", "donors": {"phosphoryl O of H₂PO₄": 3, "H₂O": 5}, "the_ligands'_movable_protons_are_on": {"phosphoryl O": 6}, "free_energy_above_it_with_no_outer_waters_kJ_per_mol": {"ωB97M-V": 11.9, "PBE0-D3(BJ)": 7.3, "r²SCAN-D4": 14.8, "LC-ωPBE-D3(BJ)": 7.3}}, {"form": "[Ce(H₂PO₄)₃(H₂O)₄]", "spin": "doublet", "shape": "pentagonal bipyramidal", "donors": {"phosphoryl O of H₂PO₄": 3, "H₂O": 4}, "the_ligands'_movable_protons_are_on": {"phosphoryl O": 6}, "free_energy_above_it_with_no_outer_waters_kJ_per_mol": {"ωB97M-V": 13.9, "PBE0-D3(BJ)": 6.6, "r²SCAN-D4": 16.7, "LC-ωPBE-D3(BJ)": 5.4}}], "B3LYP-D4_harmonic_wavenumbers_cm⁻¹": "17i 26 35 50 52 59 67 69 74 77 82 92 97 107 114 118 121 126 134 137 145 151 156 159 169 176 179 182 188 202 205 209 220 228 233 241 247 262 283 287 303 324 349 354 361 371 376 378 385 395 395 409 415 448 461 469 481 486 488 494 497 502 506 510 513 524 583 756 768 807 835 836 844 866 872 874 898 941 992 994 1028 1033 1065 1154 1163 1168 1211 1214 1222 1277 1557 1564 1576 1582 1584 1587 2724 3167 3188 3292 3310 3652 3700 3751 3752 3753 3756 3757 3815 3815 3819 3835 3835 3836", "B3LYP-D4_atoms_Å": "Ce 0.000 0.000 0.000; O -0.173 -2.194 1.086; P 0.110 -3.639 0.757; O 1.539 -3.729 0.037; O 0.342 -4.497 2.082; O -0.940 -4.359 -0.040; O -1.749 -0.551 -1.700; P -2.654 -1.775 -1.789; O -3.574 -1.635 -3.089; O -1.748 -3.040 -2.103; O -3.547 -1.996 -0.610; O -1.079 2.205 -0.128; P -2.451 2.663 -0.599; O -2.769 1.904 -1.974; O -2.687 4.119 -0.800; O -3.523 2.110 0.457; O 1.535 2.109 0.632; O 0.101 0.456 2.583; O 0.953 1.102 -2.179; O 0.957 -1.852 -1.803; O -2.488 -0.248 1.162; O 2.493 -0.640 0.495; H 0.265 -0.347 3.102; H 1.535 -1.519 -2.506; H 0.856 2.763 0.387; H 2.878 -0.199 1.268; H -2.473 -0.554 2.082; H 0.640 0.660 -2.985; H 0.951 -4.094 2.724; H -3.240 1.223 0.818; H -1.466 -3.582 -1.283; H 0.168 -2.217 -2.249; H -2.435 0.962 -1.957; H -2.958 -0.950 0.638; H -3.096 -1.400 -3.902; H 1.548 -3.115 -0.743; H 2.590 -1.591 0.668; H 2.261 2.246 0.004; H 0.847 1.045 2.777; H 0.625 2.012 -2.251"}], "run_times": ["a search by a learned potential (OrbMol-v2, with a cheap continuum), with single points by B3LYP-D4 in C-PCM water in PySCF (39 atoms): 3,131 s on 16 vCPUs (AMD EPYC).", "relaxation of the likeliest forms by B3LYP-D4 in C-PCM water, in PySCF, 7 runs (36 to 40 atoms): 2,278 to 10,891 s each on 32 vCPUs (AMD EPYC, Intel Xeon).", "a search by a learned potential (OrbMol-v2, with a cheap continuum), with single points and forces by B3LYP-D4 in C-PCM water in PySCF, 3 runs (36 to 40 atoms): 4,034 to 5,094 s each on 16 vCPUs (AMD EPYC, Intel Xeon).", "a search by a learned potential (OrbMol-v2, with a cheap continuum and a closed-shell stand-in for the centre), with single points by B3LYP-D4 in C-PCM water in PySCF (39 atoms): 2,973 s on 16 vCPUs (AMD EPYC).", "a search by a learned potential (OrbMol-v2, with a cheap continuum and a closed-shell stand-in for the centre), with single points and forces by B3LYP-D4 in C-PCM water in PySCF, 2 runs (36 atoms): 4,650 to 5,015 s each on 16 vCPUs (AMD EPYC, Intel Xeon).", "relaxation of the likeliest forms by B3LYP-D4 in C-PCM water, in PySCF (27 atoms): 861 s on 16 vCPUs (AMD EPYC).", "a search by a learned potential (OrbMol-v2, with a cheap continuum), with single points by B3LYP-D4 in C-PCM water in PySCF, 2 runs (3 to 7 atoms): 18 to 44 s each on 8 vCPUs (AMD EPYC).", "relaxation of the likeliest forms by B3LYP-D4 in C-PCM water, in PySCF, 2 runs (3 to 7 atoms): 17 to 50 s each on 4 vCPUs (AMD EPYC).", "vibrations by B3LYP-D4 in C-PCM water, in PySCF, 2 runs (3 to 7 atoms): 5 to 67 s each on 4 vCPUs (AMD EPYC).", "def2-TZVPD single points in PySCF, in four functionals in SMD water, and in ωB97M-V also in C-PCM and a vacuum, 3 runs (3 to 7 atoms): 11 to 94 s each on 4 vCPUs (AMD EPYC).", "def2-TZVPD single points in PySCF, in four functionals in SMD water, and in ωB97M-V also in C-PCM and a vacuum, 13 runs (33 to 37 atoms): 1,203 to 2,860 s each on 16 vCPUs (AMD EPYC, Intel Xeon).", "def2-TZVPD single points in PySCF, in four functionals in SMD water, and in ωB97M-V also in C-PCM and a vacuum, 3 runs (27 to 30 atoms): 1,488 to 2,210 s each on 8 vCPUs (AMD EPYC, Intel Xeon).", "vibrations by B3LYP-D4 in C-PCM water, in PySCF, 19 runs (30 to 40 atoms): 977 to 4,115 s each on 32 vCPUs (AMD EPYC, Intel Xeon).", "a search of outer waters by a learned potential (OrbMol-v2, with a cheap continuum), 5 runs (43 to 72 atoms): 651 to 2,078 s each on 32 vCPUs (AMD EPYC).", "relaxation with outer waters in PySCF, with no result as it ran out of memory, 2 runs: 850 to 1,130 s each on 32 vCPUs (AMD EPYC).", "relaxation with outer waters by B3LYP-D4 in C-PCM water, in PySCF, 2 runs (72 atoms): 3,582 to 4,057 s each on 60 vCPUs (AMD EPYC, Intel Xeon).", "a search of outer waters by a learned potential (OrbMol-v2, with a cheap continuum), with a closed-shell stand-in for the centre, 2 runs (69 to 72 atoms): 2,130 to 2,528 s each on 32 vCPUs (AMD EPYC).", "def2-TZVPD single points in PySCF, in three functionals in SMD water, 2 runs (69 to 72 atoms): 2,072 to 2,692 s each on 60 vCPUs (Intel Xeon).", "relaxation with outer waters by B3LYP-D4 in C-PCM water, in PySCF, 2 runs (69 atoms): 2,503 to 3,098 s each on 32 vCPUs (AMD EPYC).", "vibrations with outer waters by B3LYP-D4 in C-PCM water, in PySCF, 13 runs (43 to 69 atoms): 1,238 to 3,955 s each on 32 vCPUs (AMD EPYC, Intel Xeon).", "relaxation with outer waters by B3LYP-D4 in C-PCM water, in PySCF, 3 runs (43 atoms): 320 to 361 s each on 16 vCPUs (AMD EPYC, Intel Xeon).", "def2-TZVPD single points in PySCF, in three functionals in SMD water, 3 runs (43 atoms): 411 to 801 s each on 16 vCPUs (AMD EPYC).", "a search by a learned potential, with no result as it passed its time limit: 5,404 s on 16 vCPUs (AMD EPYC).", "a search by a learned potential (OrbMol-v2, with a cheap continuum and a closed-shell stand-in for the centre), with single points and forces by B3LYP-D4 in C-PCM water in PySCF (40 atoms): 4,334 s on 32 vCPUs (AMD EPYC).", "def2-TZVPD single points in PySCF, in four functionals in SMD water, and in ωB97M-V also in C-PCM and a vacuum (40 atoms): 1,613 s on 32 vCPUs (AMD EPYC)."]}